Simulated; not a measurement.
{"formula": "NaCeO(AsO4)", "space_group": "C2/c", "property": "spin–orbit splittings at the band edges", "method": {"name": "r²SCAN with spin–orbit coupling", "program": "dft", "known_error": "In our tests on 11 semiconductors with no atom heavier than tellurium, r²SCAN's split-off energies were typically 5% under the measured ones (in Carrier and Wei, arXiv:cond-mat/0403409), while its gaps are usually too narrow, and its spin splittings have had only one test against measurement (Sakano et al., arXiv:1205.3005)."}, "notes": ["The bands, and so the gap, were made self-consistent with spin–orbit coupling, with no atom moved.", "The crystal has an inversion, which with time reversal keeps every level twofold, so no band's spins are split.", "Coordinates of k are in the reciprocal axes of the conventional cell.", "The remaining notes are on the crystal's structure and ground state.", "The gap in r²SCAN is typically 20 to 30% too narrow, by our tests."], "structure": {"cell": {"a": 7.249, "b": 9.364, "c": 7.821, "beta": 112.69}, "sites": [["Na", "4e", 0, 0.3319, 0.25], ["Ce", "4a", 0, 0, 0], ["As", "4e", 0, 0.6716, 0.25], ["O", "4e", 0, 0.0839, 0.25], ["O", "8f", 0.1065, 0.2234, 0.6371], ["O", "8f", 0.1675, 0.4382, 0.9042]], "relaxed_in": "r²SCAN", "starting_structure": "a calculated one from the Alexandria database"}, "values": {"r²SCAN_gap_without_the_coupling_eV": 2.34, "r²SCAN_gap_with_the_coupling_eV": 2.22, "valence_top_at": "Γ", "conduction_bottom_at": "zone-boundary point k = (0, 1, 0)", "valence_spin_splitting_meV": 0, "valence_spin_splitting_coefficient_α_eV_Å": 0, "conduction_spin_splitting_meV": 0, "conduction_spin_splitting_coefficient_α_eV_Å": 0}, "ground_state": {"method": "r²SCAN", "program": "dft", "energy_above_hull_meV_per_atom": 38, "magnetic_order": "none"}, "notes_on_the_results": {"notes": ["Without the coupling, neither edge is a threefold level that lies clear of the other bands, so no split-off energy is given."]}, "run_times": {"this_property": ["r²SCAN+SOC single point with band energies (16 atoms, 45 k-points, with a search for the band edges over many further k-points): 22 s on 16 vCPUs (Intel Xeon)."]}}